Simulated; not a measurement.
{"formula": "TiO", "space_group": "Cm", "property": "electric field gradients and quadrupole couplings", "method": {"name": "r²SCAN+U (U = 1.4 eV on Ti)", "program": "dft", "known_error": "In our tests on 74 crystals, none a known magnet or with a U, 83 quadrupole couplings lay typically 10% from the measured ones, but small ones can be far off, and in four salts with nearly degenerate d orbitals Fe's Mössbauer splittings were mostly 1.6 to 3 times too large."}, "notes": ["The gradients are for atoms at rest. Vzz is the tensor's principal value of largest size. A coupling is the size of eQVzz/h, for the isotope's tabulated quadrupole moment Q (Stone, IAEA, INDC(NDS)-0833, 2021). A site's number counts its element's sites in the structure's order.", "The gradients are those of the magnetic state, whose order, uneven filling of the orbitals or slight distortion can give a site a gradient or an asymmetry that the structure's symmetry forbids. Where it makes a site's atoms differ, the largest is given. An NQR line leaves out the hyperfine field of that order, which would split it.", "The remaining notes are on the crystal's structure and ground state.", "r²SCAN+U can choose the wrong magnetic order, or give one to a crystal that really has none.", "A U can give moments to a compound with one d electron that really has none, as it does the metal SrVO₃, and VO₂, whose ions really pair."], "caution": "Some of these results are doubtful; see the notes after them.", "values": {"sites": {"Ti1": {"Vzz_1e21_V_per_m2": -5.46, "asymmetry": 0.41, "Vzz_axis": "towards a neighbouring O", "isotope": "49Ti", "quadrupole_coupling_size_MHz": 32.6, "highest_NQR_line_MHz": 6.87}, "Ti2": {"Vzz_1e21_V_per_m2": -3.86, "asymmetry": 0.45, "Vzz_axis": "along c (towards a neighbouring O)", "isotope": "49Ti", "quadrupole_coupling_size_MHz": 23.0, "highest_NQR_line_MHz": 4.84}, "Ti3": {"Vzz_1e21_V_per_m2": 4.47, "asymmetry": 0.15, "Vzz_axis": "along b (towards a neighbouring O)", "isotope": "49Ti", "quadrupole_coupling_size_MHz": 26.7, "highest_NQR_line_MHz": 5.71}, "Ti4": {"Vzz_1e21_V_per_m2": -7.51, "asymmetry": 0.32, "Vzz_axis": "along b", "isotope": "49Ti", "quadrupole_coupling_size_MHz": 44.9, "highest_NQR_line_MHz": 9.51}, "Ti5": {"Vzz_1e21_V_per_m2": 3.73, "asymmetry": 0.56, "Vzz_axis": "towards a neighbouring O", "isotope": "49Ti", "quadrupole_coupling_size_MHz": 22.3, "highest_NQR_line_MHz": 4.61}, "Ti6": {"Vzz_1e21_V_per_m2": 5.85, "asymmetry": 0.85, "Vzz_axis": "along c (towards a neighbouring O)", "isotope": "49Ti", "quadrupole_coupling_size_MHz": 35.0, "highest_NQR_line_MHz": 6.91}, "Ti7": {"Vzz_1e21_V_per_m2": -5.88, "asymmetry": 0.2, "Vzz_axis": "towards a neighbouring O", "isotope": "49Ti", "quadrupole_coupling_size_MHz": 35.1, "highest_NQR_line_MHz": 7.49}, "O1": {"Vzz_1e21_V_per_m2": -1.36, "asymmetry": 0.87, "isotope": "17O", "quadrupole_coupling_size_MHz": 0.843, "highest_NQR_line_MHz": 0.228}, "O2": {"Vzz_1e21_V_per_m2": 2.18, "asymmetry": 0.84, "isotope": "17O", "quadrupole_coupling_size_MHz": 1.35, "highest_NQR_line_MHz": 0.366}, "O3": {"Vzz_1e21_V_per_m2": -1.49, "asymmetry": 0.98, "isotope": "17O", "quadrupole_coupling_size_MHz": 0.925, "highest_NQR_line_MHz": 0.246}, "O4": {"Vzz_1e21_V_per_m2": -0.77, "asymmetry": 0.59, "isotope": "17O", "quadrupole_coupling_size_MHz": 0.477, "highest_NQR_line_MHz": 0.135}, "O5": {"Vzz_1e21_V_per_m2": -2.03, "asymmetry": 0.18, "isotope": "17O", "quadrupole_coupling_size_MHz": 1.26, "highest_NQR_line_MHz": 0.375}, "O6": {"Vzz_1e21_V_per_m2": 1.25, "asymmetry": 0.72, "isotope": "17O", "quadrupole_coupling_size_MHz": 0.771, "highest_NQR_line_MHz": 0.213}, "O7": {"Vzz_1e21_V_per_m2": -1.8, "asymmetry": 0.33, "isotope": "17O", "quadrupole_coupling_size_MHz": 1.12, "highest_NQR_line_MHz": 0.328}}}, "structure": {"cell": {"a": 9.473, "b": 4.211, "c": 8.57, "beta": 116.15}, "sites": [["Ti", "2a", 0, 0, 0], ["Ti", "2a", 0.0023, 0, 0.4845], ["Ti", "2a", 0.2261, 0, 0.3586], ["Ti", "2a", 0.4974, 0, 0.2348], ["Ti", "2a", 0.5133, 0, 0.7491], ["Ti", "2a", 0.7434, 0, 0.6395], ["Ti", "2a", 0.777, 0, 0.1262], ["O", "2a", 0.2552, 0, 0.1277], ["O", "2a", 0.2589, 0, 0.6162], ["O", "2a", 0.4908, 0, 0.4843], ["O", "2a", 0.5209, 0, 1.0055], ["O", "2a", 0.7523, 0, 0.8742], ["O", "2a", 0.7453, 0, 0.3732], ["O", "2a", 0.987, 0, 0.7361]], "relaxed_in": "r²SCAN+U (U = 1.4 eV on Ti)", "starting_structure": "a calculated one from the Open Quantum Materials Database"}, "ground_state": {"method": "r²SCAN+U", "program": "dft", "energy_above_hull_meV_per_atom": 68, "magnetic_order": "ferrimagnetic"}, "notes_on_the_results": {"notes": ["At O1, O2, O3, O4, O5, O6 and O7, a coarser mesh of k-points may change the gradient by up to a quarter, or by 0.04 × 10²¹ V/m² where it is small.", "Where the asymmetry is near 1, Vzz's sign and axis say little.", "The remaining notes are on the crystal's structure and ground state.", "Another structure of this formula, one from the Materials Project in space group P-62m, lies 56 meV per atom below the crystal.", "The lowest calculated mixture of competing phases rests on the fitted energy of Ti, with which that metal's compounds are usually off by 0.1 eV for each of its atoms, and seldom by over 0.3. Alloys and other metal-rich compounds of Ti are left out in r²SCAN+U, and one of them might lower the mixture.", "The electrons with a U may settle in several states, and this is the lowest that a search found in this cell.", "The crystal comes out as a metal with its U, which suits insulators: a U favours moments, and an order of charges or orbitals that would open a gap can be missed."]}, "run_times": {"this_property": ["r²SCAN+U single point with electric field gradients, 2 runs (14 atoms, spin-polarised): 70 s (576 k-points) and 4.3 min (1,200 k-points) on 16 vCPUs."]}}